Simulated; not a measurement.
{"formula": "Ni3Pt", "space_group": "Pm-3m", "property": "dilute substitutional solute", "of": {"solute": "Ru"}, "method": {"name": "r²SCAN supercell, relaxed in a fixed cell and corrected for its strain", "program": "dft", "known_error": "In pure non-magnetic metals, plain r²SCAN missed 22 measured heats of solution by 0.13 eV on average and up to 0.5, 32 changes of volume by 0.6 Å³ and up to 3.8, with transition metals' the worst, and 18 bindings with a vacancy by 0.07 eV and up to 0.2, and all three heats at saturation were 0.3 to 0.7 eV too high; no compound was checked; no magnet was checked in this functional."}, "notes": ["Those differ slightly, which adds to the error of any difference between the runs, and can by itself fail a check.", "One atom of Ru took the place of one of Pt or Ni in a ferromagnetic supercell of 64 atoms that repeats every 10.2 Å, and the atoms were relaxed in the fixed cell. Each of two unlike sites was calculated.", "No site between the atoms was calculated. Each relaxation kept its starting symmetry, so a lower form with less would have been missed. Zero-point motion and the entropy of vibrations are left out.", "The values leave out spin–orbit coupling.", "The remaining notes are on the crystal's structure and ground state.", "r²SCAN can give a metal moments that are too large, or that the real one lacks, and can choose the wrong order."], "values": {"replaces": "Pt", "heat_of_solution_from_its_element_eV": 0.43, "chemical_potential_of_the_replaced_atom_for_that_heat_from_its_element_eV": -0.36, "heat_of_solution_at_saturation_eV": 0.43, "change_of_volume_Å3_per_solute_atom": -0.3, "solute_moment_μB": 1.6}, "structure": {"cell": {"a": 3.623}, "sites": [["Ni", "3c", 0, 0.5, 0.5], ["Pt", "1a", 0, 0, 0]], "relaxed_in": "r²SCAN", "starting_structure": "a calculated one from the Materials Project"}, "ground_state": {"method": "r²SCAN", "program": "dft", "energy_above_hull_meV_per_atom": 0, "magnetic_order": "ferromagnetic"}, "notes_on_the_results": {"notes": ["Its heat of solution on Pt is 0.43 eV, counted from hcp Ru (space group P6_3/mmc). That is for the growth of the host that favours the solute most, with a chemical potential, counted from the element at 0 K, of −0.36 eV for Pt, in equilibrium with elemental Ni. It would be 0.47 eV on Ni, in the growth that favours each. So those differences aren't site preferences. In a growth in which the host is poorest in Pt, the Ru prefers the site of Pt to that of Ni by 0.08 eV. In a growth in which the host is poorest in Ni, the Ru prefers the site of Ni to that of Pt by 0.11 eV. None of the compounds of Ru that were calculated would form first in that growth, so the heat at saturation is the same. The higher that is, the less dissolves.", "Relaxing moves the nearest atoms: 12 Ni by 0.02 Å inwards on average. By the cell's stress and the host's bulk modulus, each atom of Ru would shrink the crystal by 0.3 Å³, or 3% of a mean atom's volume. The Ru has a moment of 1.62 μB, along the host's. It changes the crystal's net moment by +1.18 μB."]}, "run_times": {"this_property": ["Choice of a supercell: 4 s on 16 vCPUs (AMD EPYC).", "r²SCAN single point, 3 runs (4 atoms, 3,456 k-points, spin-polarised): 12 to 16 s each on 4 vCPUs (AMD EPYC), summing to 44 s.", "r²SCAN single point, 4 runs (64 atoms, spin-polarised): from 49 s (3×3×3 k-mesh) to 6.2 min (6×6×6 k-mesh) on 16 vCPUs (AMD EPYC), summing to 13 min.", "r²SCAN relaxation in a fixed cell, 4 runs (64 atoms, 3×3×3 k-mesh, spin-polarised): from 57 s to 1.7 min (both of those: 4 steps) on 16 vCPUs (AMD EPYC), summing to 5.5 min.", "r²SCAN single point, 2 runs (64 atoms, 3×3×3 k-mesh, spin-polarised): 2.8 to 5.8 min each on 16 vCPUs (AMD EPYC).", "Together these used 7.2 vCPU-hours.", "Its runs, timed or not, include those on the perfect crystal, but not any shared ones behind its elements' energies and its competing phases."]}}